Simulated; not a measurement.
{"formula": "Th5Sn3", "space_group": "P6_3/mcm", "property": "optical response and colour of a metal", "method": {"name": "r²SCAN", "program": "dft", "known_error": "In our tests on 21 metals, its reflectance near 633 nm missed the measured one by 4 percentage points in the median, but by 19 to 28 in copper, TiN and AuAl₂, and in an earlier test by 38 in VN."}, "notes": ["The spectrum is that of independent particles, without local fields or spin–orbit coupling. The free electrons' damping isn't calculated, but taken as 0.1 eV. The transitions between bands are smeared by 0.1 eV, and their lifetimes, which would smooth peaks and dips, are left out.", "A reflectance is a flat surface's at normal incidence, and the colour is that of its mirror reflection in daylight. They and ε are means over polarisations. The film is free-standing and has that mean ε, and the sunlight is AM1.5G. The sphere is far smaller than the wavelength, and a value for a range is a mean over photon energy.", "The lowest plasmon is taken as the first energy at which ε₁ rises through zero with an ε₂ under 2, or under 5 if that zero is sharp. The strongest peak of energy loss can lie far higher. Over 8 eV ε₁ often grazes zero, so the plasmon can be many eV wide, and another zero could have counted. Its energy hasn't been tested against measurement."], "caution": "The crystal's structure or ground state is in some doubt; see the notes after the results.", "structure": {"cell": {"a": 9.444, "c": 6.482}, "sites": [["Th", "4d", "1/3", "2/3", 0], ["Th", "6g", 0.2553, 0, 0.25], ["Sn", "6g", 0.6137, 0, 0.25]], "relaxed_in": "r²SCAN", "starting_structure": "a measured one from the Crystallography Open Database"}, "values": {"unscreened_plasma_energy_of_free_electrons_eV": 2.82, "least_unscreened_plasma_energy_over_polarisations_eV": 2.31, "polarisation_of_plasmon_and_onset": "along c", "lowest_plasmon_eV": 14.37, "interband_onset_eV": null, "reflectance_percent": {"450 nm": 54, "550 nm": 57, "633 nm": 57, "650 nm": 58}, "permittivity_at_633_nm": {"ε1": -1.5, "ε2": 23}, "interband_ε2": {"0.5 eV": 49, "0.75 eV": 42, "1 eV": 41, "1.25 eV": 34, "1.5 eV": 27, "2 eV": 23, "3 eV": 13, "5 eV": 7.0}, "plasmonic_quality_−ε1/ε2_at_633_nm": 0.07, "colour_CIELAB": {"L*": 80, "a*": 0, "b*": 3, "C*": 3}, "sunlight_absorbed_by_an_opaque_piece_percent": 42, "daylight_through_a_10_nm_film_percent": 21, "width_of_hyperbolic_range_eV": 0.0, "absorption_of_a_small_sphere_in_water_um2_per_um3": {"400 to 700 nm": 15, "700 to 1350 nm": 4.5}, "mean_interband_ε2_from_800_to_2500_nm": 38}, "ground_state": {"method": "r²SCAN", "program": "dft", "energy_above_hull_meV_per_atom": 10, "magnetic_order": "none"}, "notes_on_the_results": {"notes": ["The free electrons' plasma energy is 2.82 eV (2.3 across c and 3.6 along c). The plasmon is given for light polarised along c, where the crystal conducts best. That polarisation's ε₁ first rises through zero at 0.85 eV, but with an ε₂ of 37 that is too damped to count as a plasmon. The lowest zero that is sharp, or has little loss, is the plasmon at 14.37 eV.", "Up to 8 eV, the mean ε₂ of the transitions between bands has a local peak of 9.5 at 6.0 eV. For light polarised along c, the ε₂ of the transitions between bands is already over 1 at 0.3 eV, the lowest energy that is looked at, so no onset is given. A clear window, in which it stays under 1 just above the plasmon, is looked for only where the plasmon lies under 5 eV.", "Between 0.5 and 5 eV, a small sphere of it in water absorbs with its most prominent peak at 4.80 eV, where its cross-section for each volume is 66 μm² per μm³ and ε is −1.2 + 6.3i for the polarisation that absorbs most. The sphere's plasmon needs ε₁ near −3.5 and a small ε₂.", "From 0.3 eV, the lowest energy that is looked at, to 0.85 eV, ε₁ is negative for one polarisation and positive for another, and that is the widest of several such stretches. But to count as hyperbolic it has to be larger in size than ε₂ in both, and no such range is 0.05 eV wide. Within that stretch it comes nearest at 0.46 eV, where ε is 27 + 53i across c and −50 + 61i along c.", "The remaining notes are on the crystal's structure and ground state.", "Learned potentials relaxed some other structures of this formula and put them higher, and DFT didn't calculate them, so one may still be lower."]}, "run_times": {"this_property": ["r²SCAN single point with independent-particle optics (16 atoms, 175 k-points, 254 empty bands): 2.5 h on 16 vCPUs (AMD EPYC)."]}}